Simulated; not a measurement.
{"formula": "CuS", "space_group": "P6_3/mmc", "property": "the optical frequencies, with the atoms that move in each", "method": {"name": "lattice dynamics at Γ, starting from the crystal as relaxed in r²SCAN+D3", "program": "our DFT code", "run_in": "r²SCAN+D3", "as_run": ["Our DFT code calculated the vibrations at Γ by perturbation theory in r²SCAN+D3, for the relaxed crystal."], "in_general": "The harmonic frequencies at the zone centre of the primitive cell are calculated in the ground state's own method and magnetic order, for a metal or an insulator. They leave out the longitudinal shift, anharmonicity and the rest of the zone, so they can't show that a crystal is stable. Against 15 or more crystals' measurements, r²SCAN's and HSE06's highest frequency was typically 2 or 3% off, more if soft. Our DFT code gives the force constants, or VASP the forces on displaced atoms, from which our own scripts take them. The scripts impose the crystal's symmetry and the acoustic sum rule, and find the modes."}, "notes": ["Our DFT code calculated the vibrations at Γ by perturbation theory in r²SCAN+D3, for the relaxed crystal."], "caution": "Some of these results are doubtful; see the notes after them.", "values": {"lowest_optical_vibration_at_Γ_in_cm⁻¹": -19, "highest_vibration_at_Γ_without_the_longitudinal_shift_in_cm⁻¹": 461}, "structure": {"cell": {"a": 3.749, "c": 16.217}, "sites": [["Cu", "2c", "1/3", "2/3", 0.25], ["Cu", "4f", "1/3", "2/3", 0.6071], ["S", "2d", "1/3", "2/3", 0.75], ["S", "4e", 0, 0, 0.0645]], "relaxed_in": "r²SCAN+D3", "starting_structure": "a measured one from the Crystallography Open Database"}, "notes_on_the_results": {"notes": ["Optical vibrations at Γ in cm⁻¹, each with the element that has the largest share of its kinetic energy: 19i (×2, 68% Cu), 13i (×2, 69% Cu), 20 (92% Cu), 23 (99% Cu), 26 (×2, 68% Cu), 64 (×2, 76% Cu), 65 (×2, 77% Cu), 109 (86% Cu), 120 (76% Cu), 154 (100% Cu), 206 (65% S), 218 (76% S), 251 (×2, 68% S), 251 (×2, 68% S), 271 (×2, 77% S), 271 (×2, 77% S), 283 (85% S), 294 (94% S), 369 (×2, 67% S), 370 (×2, 67% S), 458 (100% S), 461 (100% S).", "The lowest frequency is too near zero to tell whether the crystal would distort, since for such a vibration a real one under 39 cm⁻¹ can't be told from an imaginary one.", "By site, the lowest vibration's kinetic energy is 63% Cu1 and 31% S1.", "With an imaginary vibration, no element's frequency in step with its copies is given, nor the root mean square of all."], "on_the_method": {"caveats": ["The lowest frequency is too near zero to tell whether the crystal would distort, since for such a vibration a real one under 39 cm⁻¹ can't be told from an imaginary one."]}}, "run_times": {"this_calculation": ["Our DFT code, r²SCAN+D3 DFPT Γ-point phonons with their ground state (12 atoms, 507 k-points): 7.5 min on 16 vCPUs (AMD EPYC)."]}}